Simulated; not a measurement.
{"formula": "RbPbCl3", "space_group": "Pm-3m", "property": "surface energy and band edges", "of": {"face": "(2 1 0)", "terminations": ["PbCl2, with RbCl at 1.25 Å beneath it as cut", "RbCl, with PbCl2 at 1.25 Å beneath it as cut"]}, "method": {"name": "r²SCAN+rVV10 on a slab", "program": "dft"}, "notes": ["The cut breaks 14.2 Rb–Cl (3.97 Å) and 4.3 Pb–Cl (2.81 Å) bonds per nm², for the two new faces together.", "The slab's two sides differ, so its energy and stress are their means, and any pair of numbers is in the order of the terminations.", "The slab is bare and stoichiometric. A learned potential (PET-OMat) chose its cut and starting positions, from which r²SCAN+rVV10 relaxed it, with its middle held.", "The values leave out spin–orbit coupling.", "The remaining notes are on the crystal's structure and ground state.", "Without spin–orbit coupling, the gap in r²SCAN+rVV10 of a halide of Tl or Pb is typically about 10% too narrow.", "With spin–orbit coupling a gap in r²SCAN+rVV10 is usually too narrow, so it needn't be nearer the real one than the gap without."], "caution": "Some of these results are doubtful; see the notes after them.", "structure": {"cell": {"a": 5.612}, "sites": [["Rb", "1a", 0, 0, 0], ["Pb", "1b", 0.5, 0.5, 0.5], ["Cl", "3c", 0, 0.5, 0.5]], "relaxed_in": "r²SCAN+rVV10", "starting_structure": "a calculated one from the Materials Cloud three-dimensional crystals database, as copied in the data set Massive Atomic Diversity", "slab": {"atoms": 30, "thickness_A": 15.1, "surface_cell": {"a": 5.61, "b": 12.55, "gamma": 90.0}}}, "values": {"mean_surface_energy_J_per_m2": null, "ionisation_energy_eV": null, "electron_affinity_eV": null}, "ground_state": {"method": "r²SCAN+rVV10", "program": "dft", "energy_above_hull_meV_per_atom": 91, "magnetic_order": "none"}, "notes_on_the_results": {"notes": ["More than 3.5 Å below the face, neighbouring atoms move 0.9 Å against each other as the slab relaxes, so it may no longer be a piece of this crystal. So its figures are unreliable, and none is given as a value.", "The remaining notes are on the crystal's structure and ground state.", "Another structure of this formula, one built by analogy with a form of RbPbI₃, in space group Pnma, lies 72 meV per atom below the crystal."], "on_the_method": {"known_error": "None applies, since it gives no value."}}, "run_times": {"this_property": ["The learned potential PET-OMat, first guess at the structure, which DFT may not use (5 atoms): 11 s on 4 vCPUs (AMD EPYC).", "The learned potential PET-OMat, screening and relaxations of candidate slabs, 3 runs (at most 128 atoms): from 2.0 min (1 face) to 4.4 min (7 faces) on 16 vCPUs (AMD EPYC), summing to 8.6 min.", "r²SCAN+rVV10 relaxation in a fixed cell, 6 runs (cell with vacuum): from 17 s (20 atoms, 9 k-points, 7 steps) to 1.9 min (60 atoms, 4 k-points, 10 steps) on 16 vCPUs, summing to 4.9 min.", "r²SCAN+rVV10 relaxation in a fixed cell (15 atoms, 9 k-points, cell with vacuum, 7 steps): 40 s on 4 vCPUs (Intel Xeon).", "r²SCAN+rVV10 single point, 10 runs: from 8 s (5 atoms, 80 k-points) to 50 s (20 atoms, 12 k-points, cell with vacuum) on 4 vCPUs (Intel Xeon), summing to 3.8 min.", "r²SCAN+rVV10 single point, 5 runs (cell with vacuum): from 17 s (40 atoms, 8 k-points) to 44 s (60 atoms, 4 k-points) on 16 vCPUs, summing to 2.6 min.", "r²SCAN+rVV10 single point with band energies, 2 runs (cell with vacuum): 21 s (20 atoms, 16 k-points, bands at 17 k-points) and 69 s (40 atoms, 8 k-points, bands at 18 k-points) on 16 vCPUs (Intel Xeon).", "r²SCAN+rVV10 single point with band energies (5 atoms, 54 k-points, bands at 1 k-point): 8 s on 4 vCPUs (Intel Xeon).", "HSE06 single point (5 atoms, 54 k-points): 7 s on 16 vCPUs (AMD EPYC).", "HSE06 single point (15 atoms, 9 k-points, cell with vacuum): 16 s on 16 vCPUs (AMD EPYC).", "Together these used 5.1 vCPU-hours.", "These runs were for 5 cuts of its faces together."]}}